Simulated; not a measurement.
{"formula": "MgCuP", "space_group": "Pnma", "property": "point defect", "of": {"defect": "Al on Mg's site"}, "method": {"name": "r²SCAN supercell at one k-point, searched from several starting structures in PBEsol, corrected for its size, and set against HSE06's band edges", "program": "VASP 6.6.1, with our DFT code for the band edges and the permittivity, and pydefect 0.10.1 for the correction", "known_error": "Twenty donors' levels were 0.15 eV from measured ones on average, but the seven deeper than 0.1 eV were 0.4 off and the worst 1.4; formation energies were 0.5 eV off for Schottky and Frenkel pairs, nearly all in halides, and a like calculation of neutral oxygen vacancies was 0.8 eV off."}, "notes": ["Charges from +1 to −1 were calculated, in a supercell of 48 atoms whose images lie 9.6 Å apart. There, at one mean-value k-point, away from Γ, VASP relaxed eight defect structures with PBEsol, and then, with r²SCAN, the best at each charge that the defect held. A relaxation stops, often at its first step in the second functional, once it is predicted to gain under 4 meV more in the first or 8 meV in the second, and that gain is counted. One that runs out of steps may have up to 50 meV left. The size correction (after Kumagai and Oba) uses a static permittivity of 20 to 23 by axis.", "Aligned by the mean electrostatic potential, HSE06's valence-band top lies 0.41 eV below r²SCAN's, and its conduction-band bottom 0.12 eV below r²SCAN's, whose gap is 0.21 eV with the supercell's settings. Unless it is said below, a deep level stays put while those edges move, so its depth changes by that edge's shift.", "Only the nearest neighbours are listed, so longer bonds may be left out."], "caution": "Some of these results are doubtful; see the notes after them.", "values": {"host_band_gap_eV": 0.49, "stable_charges": [1, 0], "further_charges_may_be_stable": true, "transition_levels": [{"charges": "+1/0", "above_valence_band_eV": 0.48, "below_conduction_band_eV": 0.01, "kind": "shallow donor"}], "formation_energy_with_fermi_level_at_valence_band_top_eV": {"+1": 1.06, "0": 1.55}, "formation_energy_with_fermi_level_in_mid_gap_eV": 1.31, "growth_for_these_energies": {"favours_the_defect": "most", "chemical_potentials_from_elements_at_0_K_eV": {"Al": -1.01, "Mg": -1.05}, "in_equilibrium_with": ["elemental Cu", "solid AlP from the Materials Project"]}}, "structure": {"cell": {"a": 6.494, "b": 3.824, "c": 7.089}, "sites": [["Mg", "4c", 0.0311, 0.25, 0.1802], ["Cu", "4c", 0.1253, 0.25, 0.5615], ["P", "4c", 0.2537, 0.25, 0.8785]], "relaxed_in": "r²SCAN", "starting_structure": "a calculated one from the Materials Project"}, "ground_state": {"method": "r²SCAN", "program": "our DFT code", "energy_above_hull_meV_per_atom": 0, "magnetic_order": "none"}, "notes_on_the_results": {"notes": ["The level (+1/0) is shallow: no deeper state of its electron was found by a search that began in PBEsol, and a hydrogen-like model with a calculated band mass of 0.34 free-electron masses binds it by under 0.01 eV.", "At a charge of +1, it has 5 P at 2.48 to 2.71 Å and 6 Cu at 2.72 to 3.18 Å, where Mg had 5 P at 2.58 to 2.75 Å and 6 Cu at 2.77 to 3.14 Å.", "At a charge of −1 the extra electrons spread widely from each of the search's usual starting structures that settled in PBEsol, whose conduction band lies too low. So four distorted starting structures were relaxed again at a k-point where that band lies 0.62 eV higher. None gave a settled structure with those electrons localised in the gap. A DX centre isn't ruled out.", "The remaining notes are on the crystal's structure and ground state.", "In r²SCAN, a gap as narrow as this crystal's is often half the real one, or less."]}, "run_times": {"this_property": ["Our DFT code, r²SCAN single point (12 atoms, 54 k-points): 8 s on 4 vCPUs (AMD EPYC).", "Our DFT code, HSE06 single point with band energies (12 atoms, 108 k-points, bands at 3 k-points): 89 s on 16 vCPUs (AMD EPYC).", "Our DFT code, r²SCAN single point with band energies (12 atoms, 108 k-points, bands at 4 k-points): 9 s on 4 vCPUs (AMD EPYC).", "Our DFT code, r²SCAN DFPT Γ-point phonons, permittivity and Born charges with their ground state (12 atoms, 128 k-points, 432-point k-mesh for the density and further k-points of its own for the field's response): 1.9 min on 16 vCPUs (AMD EPYC).", "pydefect, finite-size charge corrections, 7 runs: 2 to 3 s each on 4 vCPUs, summing to 16 s.", "Its runs, timed or not, include those on the perfect crystal, and any on an element, but not those behind its hull of competing phases."]}}